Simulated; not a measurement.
{"material": "amorphous B₆₀Si₄₀ at 2.282 g/cm³", "nominal_atomic_percent": {"B": 60.0, "Si": 40.0}, "how_its_cells_were_made": "Learned potentials (NEPs) cooled 6 melts of about 100 atoms (starting temperature 2100 to 2400 K) at 4.6 to 21 K/ps, at the stated density. Of several coolings of each, the amorphous one of lowest energy was annealed by the learned potential PET-MAD. The amorphous ones were 6 from NEP89. VASP, in r²SCAN+rVV10 without spin, then relaxed each glass's atoms at 0 K. Springs hindered gas molecules from forming while it was hot. The density is an input. So fast a quench leaves far more dangling bonds than a real film has, and the composition may really crystallise or unmix.", "cell": "Number 3 of 6. One cell's values scatter about the glass's.", "atoms_in_the_cell": {"B": 60, "Si": 40}, "structure": {"method": "A learned potential's quench, last relaxed in r²SCAN+rVV10 by our DFT code.", "cubic_cell_side_angstrom": 10.884, "positions_angstrom": {"B": [[1.69, 6.37, 2.0], [5.09, 3.68, 8.64], [1.72, 7.94, 2.91], [1.82, 6.68, 7.61], [0.06, 0.37, 7.28], [5.6, 5.24, 8.7], [1.24, 0.3, 4.61], [2.85, 6.75, 6.14], [3.64, 10.05, 5.46], [0.66, 5.24, 7.69], [1.42, 3.97, 8.65], [10.58, 9.08, 0.9], [0.24, 10.29, 5.75], [8.34, 0.85, 1.56], [6.92, 4.74, 0.64], [0.24, 6.96, 2.92], [7.17, 2.36, 5.5], [1.22, 9.91, 7.19], [6.2, 8.55, 4.39], [7.39, 5.7, 2.08], [5.38, 8.68, 2.71], [0.21, 1.13, 5.72], [10.88, 8.72, 2.74], [4.48, 10.19, 2.62], [4.18, 2.97, 7.24], [7.41, 10.81, 2.83], [1.92, 9.82, 5.58], [2.92, 10.29, 6.97], [7.84, 9.66, 4.24], [0.72, 3.42, 10.24], [5.59, 0.68, 2.87], [0.09, 6.22, 1.27], [4.57, 0.16, 4.25], [2.64, 7.73, 1.35], [4.57, 9.91, 6.92], [2.39, 2.81, 7.61], [4.48, 6.37, 9.24], [5.52, 9.88, 5.48], [9.99, 7.64, 1.7], [6.05, 10.14, 1.93], [1.5, 6.73, 0.25], [5.42, 2.35, 2.5], [1.26, 3.92, 6.54], [7.89, 4.41, 3.17], [4.52, 9.19, 4.15], [8.32, 4.3, 1.53], [4.42, 3.97, 5.75], [5.64, 5.54, 1.82], [3.3, 4.04, 8.5], [3.6, 6.18, 7.71], [4.45, 5.84, 6.04], [10.7, 7.44, 0.11], [4.31, 4.6, 9.89], [7.1, 8.99, 2.87], [2.92, 3.0, 5.93], [4.59, 4.74, 7.34], [5.51, 2.17, 8.07], [6.38, 5.31, 3.44], [8.57, 3.78, 8.55], [1.15, 5.9, 6.17]], "Si": [[9.5, 5.5, 7.94], [5.76, 3.52, 4.22], [2.25, 4.61, 2.82], [2.7, 8.19, 4.7], [6.69, 0.6, 4.75], [1.55, 2.06, 0.58], [3.27, 2.57, 2.33], [7.21, 2.63, 1.54], [9.23, 10.44, 10.82], [9.85, 9.08, 4.65], [5.25, 0.97, 9.6], [10.72, 3.01, 5.37], [0.91, 8.35, 8.36], [9.64, 7.48, 9.27], [9.94, 2.77, 9.44], [7.49, 2.3, 7.55], [9.34, 0.67, 8.56], [1.41, 8.76, 10.66], [8.53, 3.72, 4.95], [0.18, 3.36, 2.99], [6.21, 6.57, 5.04], [4.95, 3.94, 0.88], [2.4, 5.76, 9.44], [2.76, 9.94, 1.52], [10.29, 4.37, 0.99], [0.87, 10.51, 2.74], [4.48, 9.72, 8.88], [10.46, 1.32, 1.87], [2.71, 4.92, 5.06], [8.45, 5.89, 5.85], [8.04, 7.57, 1.77], [6.79, 10.69, 0.15], [7.25, 4.77, 9.56], [5.3, 7.92, 10.14], [1.97, 0.87, 8.07], [7.66, 8.34, 10.4], [10.48, 6.68, 4.88], [3.0, 0.4, 10.24], [4.67, 7.33, 1.43], [2.88, 1.49, 4.53]]}}, "density": {"method": "It's an input.", "g_per_cm3": 2.28}, "pressure": {"method": "The static pressure at that density, in r²SCAN+rVV10 by our DFT code.", "known_error": "It was within 1.5 GPa of VASP's in 19 films. It depends on the quench, and isn't a prediction of a deposited film's stress.", "gpa": -4.7}, "thermal_conductivity": {"method": "Calculated by the harmonic theory of Allen and Feldman, in r²SCAN+rVV10 without spin, by our plane-wave PAW DFT code. That relaxed the cell's atoms again at its volume, to 0.003 eV/Å, and found its force constants by perturbation theory, at 500 eV and the k-point (¼, ¼, ¼). They were interpolated to 4×4×4 wavevectors. The long-ranged forces of the Born charges are left out in this cell, where the filled and empty levels at that k-point, which may be a defect's, lie within 0.5 eV, and the levels there are smeared by 0.05 eV. A mode's diffusivity sums its couplings to the others by the heat flux, and we gave that sum's delta function a Gaussian's standard deviation of 1.5 meV, which is four spacings of the lower half of the modes. The modes have Bose–Einstein statistics, and the structure is frozen at every temperature. Anharmonicity, the long free paths of sound waves, any electrons' heat and a film's interfaces are left out.", "known_error": "It failed its check, and can read far too low. For 17 films of silicon nitride, silicon and carbon at room temperature, it gave a median 0.7 of the measured value, and 0.4 to 1.0 for eight in ten. It told them apart no better than one constant does. Hydrogenated silicon came out at a third of the measured value, and a bulk diamond-like carbon at under a tenth. Three carbon films read 0.8 to 1.5 at room temperature, and 0.4 to 0.9 at 100 K.", "cautions": ["Some of these results are doubtful; see the notes after them."], "at_300_k_w_per_m_k": 0.778, "along_x_y_and_z_at_300_k_w_per_m_k": [0.788, 0.734, 0.811], "by_temperature_w_per_m_k": {"100 K": 0.399, "150 K": 0.567, "200 K": 0.67, "250 K": 0.735, "300 K": 0.778, "400 K": 0.827, "500 K": 0.853, "600 K": 0.868}, "notes_on_the_results": {"cautions": ["In this cell, halving or doubling the Gaussian changes the value at 100 K by 18%."]}}, "run_times": ["r²SCAN+rVV10 relaxation, perturbation theory and Allen–Feldman sums in our DFT code (100 atoms): 419 s on 16 vCPUs (AMD EPYC)."]}